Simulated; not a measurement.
{"formula": "Co5Pd", "space_group": "Cmmm", "property": "plasma frequency and Fermi velocity", "method": {"name": "r²SCAN", "program": "The DFT code and BoltzTraP2 26.3.1", "known_error": "In our tests on 28 metals, its plasma frequencies missed the measured ones by 13% in the median and were mostly too high, most of all in the magnets Fe and FeSn, at 1.7 and 2.6 times the measured."}, "notes": ["BoltzTraP2 interpolated the bands from 1156 irreducible k-points. The sums over the Fermi surface are at 300 K, without spin–orbit coupling. The plasma frequency is Drude's, unscreened. All electrons are taken to have one mean free path λ, which isn't calculated. Correlations that make electrons heavier are left out.", "These are the figures of the magnetic order that is given, and can change much with that order.", "The remaining notes are on the crystal's structure and ground state.", "r²SCAN puts the magnetic metals Cr, Fe and Co too low in energy beside many of their compounds, so one that has been made can seem unstable, most of all where that element is among its competing phases.", "r²SCAN can give a metal moments that are too large, or that the real one lacks, and can choose the wrong order."], "structure": {"cell": {"a": 3.624, "b": 10.583, "c": 3.635}, "sites": [["Co", "2a", 0, 0, 0], ["Co", "4i", 0, 0.3286, 0], ["Co", "4j", 0, 0.172, 0.5], ["Pd", "2c", 0.5, 0, 0.5]], "relaxed_in": "r²SCAN", "starting_structure": "a calculated one from the Alexandria database"}, "values": {"plasma_frequency_eV": 6.74, "rms_fermi_velocity_1e5_m_per_s": 4.76, "resistivity_times_mean_free_path_1e-16_ohm_m2": 6.93, "lowest_plasma_frequency_eV": 6.56, "highest_plasma_frequency_eV": 6.89, "resistivity_times_mean_free_path_along_best_axis_1e-16_ohm_m2": 6.31, "resistivity_times_mean_free_path_along_worst_axis_1e-16_ohm_m2": 8.21, "spin_polarisation_of_current_percent": 48}, "ground_state": {"method": "r²SCAN", "program": "dft", "energy_above_hull_meV_per_atom": 55, "magnetic_order": "ferromagnetic"}, "notes_on_the_results": {"notes": ["The plasma frequency is 6.89 eV along c, 6.76 along a and 6.56 along b, with a root mean square of 6.74.", "The resistivity times λ is 6.31 × 10⁻¹⁶ Ω m² along c, 6.56 along a and 8.21 along b, with a harmonic mean of 6.93.", "The mean plasma frequency is 5.80 eV for the majority spin and 3.42 eV for the minority spin, which add in squares. In these sums the two spins have 0.13 and 0.76 states per eV and atom, with root-mean-square velocities of 10.7 and 2.62 × 10⁵ m/s. With one relaxation time, the current's spin polarisation is 48%, in favour of the majority spin."]}, "run_times": {"this_property": ["r²SCAN single point with band energies, 6 runs (6 atoms, 1,344 k-points, spin-polarised): from 20 s (bands at 170 k-points) to 24 s (bands at 320 k-points) on 16 vCPUs (AMD EPYC), summing to 2.2 min.", "BoltzTraP2, band interpolation and Boltzmann transport, 3 runs (6 atoms, 15 bands): from 20 s (170 irreducible k-points) to 43 s (1,156 irreducible k-points) on 4 vCPUs (AMD EPYC), summing to 86 s.", "Together these used 41 vCPU-minutes."]}}